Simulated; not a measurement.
{"formula": "Ba2LaPd4Sn3", "space_group": "P-4m2", "property": "Mössbauer parameters", "of": {"nucleus": "119Sn"}, "method": {"name": "r²SCAN", "program": "dft", "known_error": "In our tests its isomer shifts missed 27 measured ones by 0.12 mm/s on average, and its splittings were typically a quarter off, and too large for tin(II)."}, "notes": ["The parameters are for atoms at rest. Velocities are for the γ ray of 23.87 keV. The splitting has the sign of eQVzz, for the excited level's tabulated quadrupole moment Q of −132 mb (Stone, IAEA, INDC(NDS)-0833, 2021). A site's number counts its element's sites in the structure's order.", "The isomer shift is against CaSnO₃ or SnO₂, from the density at the nucleus by a straight line that is fitted to the measured shifts of 27 sites. How well it ranks similar crystals hasn't been tested.", "Spin–orbit coupling is left out, which can move the gradients at and beside Sn. In our tests it moved some heavy elements' by next to nothing, and Bi's in Bi₂Se₃ by over half."], "values": {"sites": {"Sn1": {"isomer_shift_mm_per_s": 1.81, "quadrupole_splitting_mm_per_s": -0.66, "Vzz_1e21_V_per_m2": 7.92, "asymmetry": 0, "Vzz_axis": "along c"}, "Sn2": {"isomer_shift_mm_per_s": 1.86, "quadrupole_splitting_mm_per_s": -0.28, "Vzz_1e21_V_per_m2": 3.2, "asymmetry": 0.62, "Vzz_axis": "at right angles to c"}}, "mean_isomer_shift_mm_per_s": 1.85}, "structure": {"cell": {"a": 4.806, "c": 11.185}, "sites": [["Ba", "2g", 0, 0.5, 0.2709], ["La", "1a", 0, 0, 0], ["Pd", "1c", 0.5, 0.5, 0.5], ["Pd", "1d", 0, 0, 0.5], ["Pd", "2g", 0, 0.5, 0.8553], ["Sn", "1b", 0.5, 0.5, 0], ["Sn", "2g", 0, 0.5, 0.6132]], "relaxed_in": "r²SCAN", "starting_structure": "a calculated one from the Alexandria database"}, "ground_state": {"method": "r²SCAN", "program": "dft", "energy_above_hull_meV_per_atom": 58, "magnetic_order": "none"}, "notes_on_the_results": {"notes": ["By Löwdin's projections, Sn1's valence shell holds 1.38 s and 3.00 p electrons, of which the p orbital along the axis of Vzz holds 0.97 electrons, and the two across it 1.01 each on average; Sn2's valence shell holds 1.39 s and 2.79 p electrons, of which the p orbital along the axis of Vzz holds 0.90 electrons, and the two across it 0.95 each on average. These counts move charge from anions to cations, so they compare only between sites with like neighbours, and to about 0.03 electron. In our tests an imbalance of under 0.2 electron followed the gradient poorly. In a few test crystals an s electron was worth about +3.6 mm/s of shift, and a p electron −0.4."]}, "run_times": {"this_property": ["r²SCAN single point with electric field gradients, 2 runs (10 atoms): 29 s (726 k-points) and 37 s (1,440 k-points) on 16 vCPUs (AMD EPYC).", "r²SCAN single point (10 atoms, 384 k-points): 57 s on 4 vCPUs (AMD EPYC).", "Together these used 21 vCPU-minutes."]}}